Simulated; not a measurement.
{"formula": "Mg3Pt12Si", "space_group": "P4/mmm", "property": "optical response and colour of a metal", "method": {"name": "r²SCAN", "program": "dft", "known_error": "In our tests on 21 metals, its reflectance near 633 nm missed the measured one by 4 percentage points in the median, but by 19 to 28 in copper, TiN and AuAl₂, and in an earlier test by 38 in VN."}, "notes": ["The spectrum is that of independent particles, without local fields or spin–orbit coupling. The free electrons' damping isn't calculated, but taken as 0.1 eV. The transitions between bands are smeared by 0.1 eV, and their lifetimes, which would smooth peaks and dips, are left out.", "A reflectance is a flat surface's at normal incidence, and the colour is that of its mirror reflection in daylight. They and ε are means over polarisations. The film is free-standing and has that mean ε, and the sunlight is AM1.5G. The sphere is far smaller than the wavelength, and a value for a range is a mean over photon energy. The dip is the lowest clear local minimum from 390 to 750 nm, and its place is only rough.", "The lowest plasmon is taken as the first energy at which ε₁ rises through zero with an ε₂ under 2, or under 5 if that zero is sharp. The strongest peak of energy loss can lie far higher. Over 8 eV ε₁ often grazes zero, so the plasmon can be many eV wide, and another zero could have counted. Its energy hasn't been tested against measurement."], "values": {"unscreened_plasma_energy_of_free_electrons_eV": 4.53, "least_unscreened_plasma_energy_over_polarisations_eV": 3.76, "polarisation_of_plasmon_and_onset": "across c", "lowest_plasmon_eV": 20.18, "interband_onset_eV": null, "reflectance_percent": {"450 nm": 63, "550 nm": 64, "633 nm": 62, "650 nm": 61}, "permittivity_at_633_nm": {"ε1": 0.29, "ε2": 36}, "dip_in_reflectance": {"wavelength_nm": 700, "reflectance_percent": 59}, "interband_ε2": {"0.5 eV": 56, "0.75 eV": 48, "1 eV": 37, "1.25 eV": 31, "1.5 eV": 31, "2 eV": 36, "3 eV": 14, "5 eV": 6.3}, "colour_CIELAB": {"L*": 84, "a*": -1, "b*": 1, "C*": 2}, "sunlight_absorbed_by_an_opaque_piece_percent": 36, "daylight_through_a_10_nm_film_percent": 14, "width_of_hyperbolic_range_eV": 0.0, "absorption_of_a_small_sphere_in_water_um2_per_um3": {"400 to 700 nm": 12, "700 to 1350 nm": 4.4}, "mean_interband_ε2_from_800_to_2500_nm": 39}, "structure": {"cell": {"a": 3.916, "c": 15.642}, "sites": [["Mg", "1a", 0, 0, 0], ["Mg", "2g", 0, 0, 0.2508], ["Pt", "1c", 0.5, 0.5, 0], ["Pt", "1d", 0.5, 0.5, 0.5], ["Pt", "2h", 0.5, 0.5, 0.2526], ["Pt", "4i", 0, 0.5, 0.1257], ["Pt", "4i", 0, 0.5, 0.3794], ["Si", "1b", 0, 0, 0.5]], "relaxed_in": "r²SCAN", "starting_structure": "a calculated one from the Alexandria database"}, "ground_state": {"method": "r²SCAN", "program": "dft", "energy_above_hull_meV_per_atom": 67, "magnetic_order": "none"}, "notes_on_the_results": {"notes": ["The free electrons' plasma energy is 4.53 eV (4.9 across c and 3.8 along c). The plasmon is given for light polarised across c, where the crystal conducts best. That polarisation's ε₁ first rises through zero at 1.36 eV, but with an ε₂ of 29 that is too damped to count as a plasmon. The lowest zero that is sharp, or has little loss, is the plasmon at 20.18 eV.", "For light polarised across c, the ε₂ of the transitions between bands is already over 1 at 0.3 eV, the lowest energy that is looked at, so no onset is given. A clear window, in which it stays under 1 just above the plasmon, is looked for only where the plasmon lies under 5 eV.", "At 633 nm, by axis, ε is 0.76 + 36i across c and −0.63 + 35i along c.", "The absorption of a small sphere of it in water has no strong, clear peak between 0.5 and 5 eV, but rises to 75 μm² per μm³ by 5 eV. The sphere's plasmon needs ε₁ near −3.5 and a small ε₂.", "From 1.36 eV to 1.75 eV, ε₁ is negative for one polarisation and positive for another, and that is the widest of several such stretches. But to count as hyperbolic it has to be larger in size than ε₂ in both, and no such range is 0.05 eV wide. Within that stretch it comes nearest at 1.54 eV, where ε is 2.0 + 31i across c and −2.2 + 34i along c."]}, "run_times": {"this_property": ["r²SCAN single point with independent-particle optics (16 atoms, 256 k-points, 128-point k-mesh for the optics, 261 bands, k·p interpolation between the k-points): 6.5 min on 4 vCPUs (Intel Xeon)."]}}